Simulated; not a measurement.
{"material": "amorphous As₂₂Te₆₆Se₁₂", "family": "selector and phase-change alloys", "design": {"base": "Te", "second": "As", "second_percent": 22, "third": "Se", "third_percent": 12, "fourth": null, "fourth_percent": 0}, "nominal_atomic_percent": {"As": 22.0, "Se": 12.0, "Te": 66.0}, "method": "One cell of this glass, which learned potentials quenched from the melt and DFT then relaxed. One cell's values scatter about the glass's. The melts were cooled under a load, which was chosen to bring six trial glasses near their measured densities. So fast a quench leaves more disorder than a real glass has, and the composition may really crystallise or unmix. VASP then calculated the cells in r²SCAN+rVV10 at one k-point, without spin. A learned potential proposes how the ions follow a strain or a field, and directions in which it slides are pinned. That can leave one cell's modulus a fifth too high. The moduli are Voigt's averages, an upper bound. Neighbours are counted within 0.4 Å of the sum of their covalent radii but not across four-membered rings, and their means are over the atoms. The mean bond length averages each kind of bond's median. The formation energy is from the elements' crystals and molecules, with no correction. The electrons' responses are plain r²SCAN's. The spectrum is of independent electrons on a finer mesh, with the empty bands raised by HSE06's shift. Tauc's line is fitted where α is 100,000 to 400,000 per cm. The index is at 1550 nm, from that spectrum alone. The index leaves out the defects' absorption, below the Tauc gap or under 0.25 eV in r²SCAN. A nearly gapless cell's index can be a fifth from the others'.", "check_against_measurements": {"summary": "Against measurements on chalcogenide films and glasses, this method's mean error, and its root-mean-square error in a change, were: density 3% low and 4% (32 cases, and 1 with no value); Young's modulus 14% low and 20% (32 cases); index 7% high and 11% (18 cases); dielectric constant κ 4% high and 24% (8 cases, and 2 with no value); Tauc gap 22% low and 29% (27 cases). Over amorphous materials of all sorts, they were 1% high and 2% for 50 bond lengths, and 1% high and 13% for 53 coordination numbers. Between like materials the Tauc gap did no better than predicting no change. There were too few cases to judge dielectric constant κ. No formation energy or thermal conductivity was compared.", "properties": {"density": {"bar": "met", "least_change_taken_as_resolved": "10%"}, "Young's modulus": {"bar": "missed, with an error in a change of 20%, against a bar of 13% and 44% for predicting no change", "least_change_taken_as_resolved": "22%"}, "refractive index": {"bar": "missed, with an error in a change of 11%, against a bar of 3.5% and 22% for predicting no change", "least_change_taken_as_resolved": "13%"}, "mean bond length": {"bar": "missed, with an error in a change of 2.7% among films, against a bar of 2% and 22% for predicting no change", "least_change_taken_as_resolved": "4%"}, "mean coordination number": {"bar": "missed, with an error in a change of 13% (15% among films), against a bar of 10% and 69% for predicting no change", "least_change_taken_as_resolved": "17%"}}, "failed": {"Tauc gap, between like materials": "an error in a change of 29%, against a bar of 9% and 24% for predicting no change"}}, "atoms_in_the_cell": {"As": 22, "Se": 12, "Te": 66}, "density_g_per_cm3": 5.438, "youngs_modulus_gpa": 21.094, "mean_coordination": 2.38, "mean_bond_length_angstrom": 2.696, "formation_energy_ev_per_atom": 0.095, "refractive_index": 4.206, "tauc_gap_ev": 0.695, "bulk_modulus_gpa": 16.973, "shear_modulus_gpa": 8.158, "hse06_gap_between_levels_at_gamma_ev": 0.39, "failures": ["It gave no response to a field. Its gap in r²SCAN is under 0.25 eV, which is too narrow for a finite field."], "structure_from_the_learned_potential": {"cubic_cell_side_angstrom": 14.907, "positions_angstrom": {"As": [[13.224, 11.508, 4.009], [9.127, 9.439, 8.889], [2.447, 4.74, 0.322], [11.762, 0.553, 4.047], [1.885, 8.027, 0.643], [13.459, 3.51, 5.539], [5.464, 10.16, 10.447], [6.447, 9.531, 0.868], [10.372, 12.985, 8.718], [9.997, 9.072, 5.195], [0.778, 6.543, 5.066], [5.643, 4.625, 8.827], [6.221, 2.442, 7.783], [9.344, 4.682, 7.377], [4.29, 8.666, 6.735], [5.832, 0.272, 11.703], [7.186, 13.842, 0.174], [13.321, 1.525, 0.828], [5.937, 12.275, 13.584], [5.147, 2.615, 2.426], [1.395, 9.987, 3.398], [14.842, 11.374, 10.321]], "Se": [[10.142, 7.927, 7.317], [7.935, 3.186, 6.183], [4.31, 14.003, 13.173], [11.066, 10.75, 9.402], [12.006, 2.996, 3.663], [11.961, 14.699, 1.807], [0.803, 3.598, 4.769], [7.532, 6.0, 8.282], [4.883, 11.369, 0.64], [2.351, 2.331, 0.16], [3.249, 8.708, 2.583], [0.899, 8.971, 5.516]], "Te": [[12.605, 7.785, 14.14], [12.318, 0.828, 11.783], [8.437, 12.374, 7.067], [6.88, 13.243, 10.245], [12.65, 9.318, 5.329], [9.684, 4.274, 11.832], [1.698, 12.658, 11.768], [14.165, 2.168, 8.523], [6.956, 7.279, 3.714], [9.331, 12.336, 0.471], [1.903, 10.557, 8.417], [10.879, 13.43, 12.397], [3.905, 6.2, 5.965], [9.682, 6.703, 4.004], [11.104, 9.238, 1.222], [9.417, 5.964, 14.392], [3.336, 0.905, 9.234], [3.299, 4.513, 11.674], [14.567, 7.337, 2.013], [0.962, 1.023, 3.024], [1.255, 12.643, 6.687], [6.862, 7.602, 12.349], [1.061, 13.613, 1.4], [10.344, 3.002, 9.255], [13.209, 11.01, 1.406], [7.721, 3.254, 2.207], [4.357, 12.073, 9.089], [14.853, 4.694, 1.234], [12.445, 13.104, 7.047], [4.306, 7.598, 13.524], [8.09, 9.771, 13.7], [2.371, 1.886, 11.591], [1.772, 2.363, 7.284], [0.227, 6.402, 12.88], [14.568, 14.768, 14.109], [12.991, 6.149, 5.274], [8.124, 10.841, 2.508], [13.108, 11.778, 12.804], [1.157, 10.309, 14.484], [14.232, 13.718, 9.255], [1.467, 6.277, 7.642], [8.28, 0.191, 3.57], [11.683, 9.341, 12.023], [4.886, 2.148, 14.781], [6.028, 4.06, 11.399], [14.219, 0.117, 5.079], [5.67, 14.21, 3.308], [13.874, 7.467, 8.802], [4.503, 2.793, 5.664], [6.89, 5.493, 0.655], [3.997, 5.041, 2.479], [11.576, 2.553, 13.997], [10.984, 4.559, 1.31], [3.247, 10.085, 12.391], [0.789, 8.16, 10.888], [14.39, 3.827, 10.755], [4.837, 7.957, 9.219], [10.859, 12.482, 4.397], [9.573, 7.51, 10.665], [2.822, 11.946, 4.47], [7.962, 0.689, 13.31], [8.498, 0.255, 6.495], [8.401, 0.999, 9.498], [4.397, 0.012, 5.62], [6.587, 9.333, 5.576], [12.279, 5.659, 10.286]]}}, "structure_relaxed_by_dft": {"cubic_cell_side_angstrom": 14.985, "positions_angstrom": {"As": [[13.37, 11.531, 3.897], [9.19, 9.523, 9.086], [2.446, 4.736, 0.34], [11.921, 0.392, 4.164], [2.0, 8.059, 0.669], [13.547, 3.847, 5.434], [5.469, 10.271, 10.449], [7.03, 9.339, 0.665], [10.389, 13.078, 8.841], [9.954, 9.193, 5.42], [0.829, 6.701, 5.151], [5.74, 4.463, 8.857], [6.439, 2.22, 8.004], [9.292, 4.648, 7.262], [4.192, 8.77, 6.829], [5.747, 0.238, 12.109], [7.551, 13.621, 0.067], [13.377, 1.608, 0.861], [6.084, 12.101, 13.66], [5.134, 2.615, 2.35], [1.316, 9.993, 3.386], [14.843, 11.777, 10.471]], "Se": [[10.142, 8.002, 7.504], [7.851, 3.052, 6.216], [4.499, 13.958, 13.743], [11.155, 10.865, 9.519], [11.9, 3.122, 3.859], [12.038, 14.839, 1.859], [0.809, 3.775, 4.681], [7.561, 5.944, 8.305], [5.404, 11.135, 0.798], [2.465, 2.341, 14.938], [3.264, 8.802, 2.612], [0.963, 9.088, 5.57]], "Te": [[12.74, 7.609, 14.032], [12.229, 0.991, 11.902], [8.494, 12.236, 7.228], [6.727, 13.435, 10.396], [12.613, 9.536, 5.495], [9.548, 4.457, 12.105], [1.775, 12.747, 11.971], [13.9, 2.308, 8.165], [6.762, 7.564, 3.727], [9.933, 12.43, 0.057], [1.713, 10.729, 8.533], [10.811, 13.563, 12.411], [3.983, 6.297, 6.042], [9.551, 6.921, 4.029], [11.054, 8.97, 1.957], [9.543, 6.001, 14.519], [3.041, 0.821, 8.972], [3.097, 4.301, 11.429], [14.804, 7.354, 2.083], [1.114, 1.003, 2.998], [1.036, 12.67, 6.568], [6.803, 7.655, 12.335], [1.051, 13.699, 1.41], [10.346, 3.171, 9.198], [13.005, 10.901, 1.371], [7.72, 3.278, 2.25], [4.23, 12.183, 9.248], [14.883, 4.721, 1.122], [12.533, 13.344, 7.253], [4.399, 7.674, 13.764], [8.302, 9.823, 13.4], [2.302, 1.63, 11.484], [1.756, 2.678, 7.167], [0.132, 6.458, 12.897], [14.614, 14.902, 14.229], [13.051, 6.463, 5.285], [8.808, 10.656, 2.223], [13.182, 11.941, 12.864], [1.192, 10.328, 14.53], [14.242, 14.14, 9.393], [1.549, 6.399, 7.715], [8.309, 14.791, 3.487], [11.85, 9.339, 12.139], [5.012, 2.455, 14.732], [5.87, 4.143, 11.465], [14.44, 0.215, 5.099], [5.54, 14.148, 3.196], [13.975, 7.559, 8.844], [4.203, 2.442, 5.616], [7.083, 5.588, 0.805], [3.837, 4.953, 2.63], [11.572, 2.581, 14.146], [11.165, 4.611, 1.649], [3.326, 10.167, 12.607], [0.815, 8.244, 10.956], [14.345, 3.693, 10.519], [4.944, 8.047, 9.265], [11.116, 12.695, 4.434], [9.727, 7.447, 10.814], [2.656, 12.083, 4.424], [8.141, 0.537, 13.342], [8.511, 14.936, 6.231], [8.382, 1.155, 9.541], [4.673, 14.682, 5.694], [6.371, 9.594, 5.545], [12.365, 5.698, 10.174]]}}, "run_times": ["melt and quench on a learned NEP in LAMMPS, and an anneal on PET-MAD-S 1.6, 6 runs (100 atoms): 614 to 1,063 s each on 4 vCPUs (AMD EPYC, Intel Xeon).", "r²SCAN+rVV10 relaxation in VASP, 6 runs (100 atoms): 1,153 to 2,859 s each on 16 vCPUs (AMD EPYC, Intel Xeon).", "r²SCAN response to a field in VASP, with no result, 3 runs: 90 to 26,843 s each on 16 vCPUs (AMD EPYC).", "r²SCAN+rVV10 elastic constants in VASP, 6 runs (100 atoms): 950 to 1,556 s each on 16 vCPUs (Intel Xeon).", "HSE06 levels in VASP, 4 runs (100 atoms): 170 to 393 s each on 16 vCPUs (AMD EPYC, Intel Xeon).", "r²SCAN optical spectrum in VASP, 4 runs (100 atoms): 504 to 924 s each on 16 vCPUs (AMD EPYC, Intel Xeon).", "r²SCAN response to a field in VASP (100 atoms): 2,109 s on 16 vCPUs (Intel Xeon).", "r²SCAN+rVV10 force constants in VASP (100 atoms): 930 s on 16 vCPUs (AMD EPYC)."]}